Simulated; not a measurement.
{"formula": "Y6PdAs2Se3", "space_group": "C2/m", "property": "optical response and colour of a metal", "method": {"name": "r²SCAN", "program": "dft", "known_error": "In our tests on 21 metals, its reflectance near 633 nm missed the measured one by 4 percentage points in the median, but by 19 to 28 in copper, TiN and AuAl₂, and in an earlier test by 38 in VN."}, "notes": ["The spectrum is that of independent particles, without local fields or spin–orbit coupling. The free electrons' damping isn't calculated, but taken as 0.1 eV. The transitions between bands are smeared by 0.1 eV, and their lifetimes, which would smooth peaks and dips, are left out.", "A reflectance is a flat surface's at normal incidence, and the colour is that of its mirror reflection in daylight. They and ε are means over polarisations. The film is free-standing and has that mean ε, and the sunlight is AM1.5G. The sphere is far smaller than the wavelength, and a value for a range is a mean over photon energy. The dip is the lowest clear local minimum from 390 to 750 nm, and its place is only rough.", "The lowest plasmon is taken as the first energy at which ε₁ rises through zero with an ε₂ under 2, or under 5 if that zero is sharp. The strongest peak of energy loss can lie far higher. Over 8 eV ε₁ often grazes zero, so the plasmon can be many eV wide, and another zero could have counted. Its energy hasn't been tested against measurement."], "structure": {"cell": {"a": 17.972, "b": 4.066, "c": 8.241, "beta": 103.83}, "sites": [["Y", "4i", 0.1651, 0, 0.0885], ["Y", "4i", 0.1698, 0, 0.5757], ["Y", "4i", 0.4987, 0, 0.76], ["Pd", "2a", 0, 0, 0], ["As", "4i", 0.3337, 0, 0.6671], ["Se", "2c", 0, 0, 0.5], ["Se", "4i", 0.331, 0, 0.1685]], "relaxed_in": "r²SCAN", "starting_structure": "a calculated one from the Alexandria database"}, "values": {"unscreened_plasma_energy_of_free_electrons_eV": 2.48, "least_unscreened_plasma_energy_over_polarisations_eV": 1.94, "polarisation_of_plasmon_and_onset": "in the direction in which the crystal conducts best", "lowest_plasmon_eV": 15.85, "interband_onset_eV": null, "reflectance_percent": {"450 nm": 26, "550 nm": 23, "633 nm": 23, "650 nm": 25}, "permittivity_at_633_nm": {"ε1": 1.6, "ε2": 4.2}, "dip_in_reflectance": {"wavelength_nm": 600, "reflectance_percent": 20}, "interband_ε2": {"0.5 eV": 51, "0.75 eV": 29, "1 eV": 22, "1.25 eV": 11, "1.5 eV": 6.9, "2 eV": 4.0, "3 eV": 6.2, "5 eV": 7.8}, "colour_CIELAB": {"L*": 55, "a*": -3, "b*": -5, "C*": 6}, "sunlight_absorbed_by_an_opaque_piece_percent": 57, "daylight_through_a_10_nm_film_percent": 61, "width_of_hyperbolic_range_eV": 0.0, "absorption_of_a_small_sphere_in_water_um2_per_um3": {"400 to 700 nm": 16, "700 to 1350 nm": 15}, "mean_interband_ε2_from_800_to_2500_nm": 22}, "ground_state": {"method": "r²SCAN", "program": "dft", "energy_above_hull_meV_per_atom": 39, "magnetic_order": "none"}, "notes_on_the_results": {"notes": ["The free electrons' plasma energy is 2.48 eV (2.9 along b, 2.6 at 4° from c and 1.9 nearly perpendicular to the bc plane). The plasmon is given for light polarised in the direction in which the crystal conducts best. That polarisation's ε₁ first rises through zero at 1.72 eV, but with an ε₂ of 4.2 that is too damped to count as a plasmon. With such a loss a zero counts only if its width is under a fifth of its energy, and this one's width is 0.61 eV. The lowest zero that is sharp, or has little loss, is the plasmon at 15.85 eV.", "Up to 8 eV, the mean ε₂ of the transitions between bands has a local peak of 8.5 at 5.4 eV. For light polarised in the direction in which the crystal conducts best, the ε₂ of the transitions between bands is already over 1 at 0.3 eV, the lowest energy that is looked at, so no onset is given. A clear window, in which it stays under 1 just above the plasmon, is looked for only where the plasmon lies under 5 eV.", "At 633 nm, by axis, ε is 0.17 + 5.6i nearly perpendicular to the bc plane, 1.7 + 3.1i at 5° from c and 3.0 + 4.0i along b. Depending on the polarisation, the reflectance runs from 17 to 32%, a contrast of 15 points.", "Between 0.5 and 5 eV, a small sphere of it in water absorbs with its most prominent peak at 1.72 eV, where its cross-section for each volume is 26 μm² per μm³ and ε is −1.6 + 4.8i for the polarisation that absorbs most. By 5 eV that cross-section has risen further, to 38. The sphere's plasmon needs ε₁ near −3.5 and a small ε₂.", "From 6.14 eV to 6.82 eV, ε₁ is negative for one polarisation and positive for another, and that is the widest of several such stretches. But to count as hyperbolic it has to be larger in size than ε₂ in both, and no such range is 0.05 eV wide. Within that stretch it comes nearest at 6.46 eV, where ε is −0.85 + 7.8i at 46° from a and 0.83 + 7.5i at 32° from c."]}, "run_times": {"this_property": ["r²SCAN single point with independent-particle optics (12 atoms, 240 k-points, 120-point k-mesh for the optics, 199 bands, k·p interpolation between the k-points): 62 s on 16 vCPUs (AMD EPYC)."]}}